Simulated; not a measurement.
{"formula": "Li4TaVO6", "space_group": "C2", "property": "band gap", "method": {"name": "HSE06, without phonons or spin–orbit coupling, but for the values that name the coupling", "program": "dft", "known_error": "In our tests on seven magnetic oxides of Ti or V, HSE06's gap was 0.9 to 2.2 eV wider than the measured one."}, "notes": ["Whether the gap is direct is judged in the zone of the magnetic cell, which is twice as large as the crystal's primitive cell and folds its bands.", "Excitations within a partly filled d shell can absorb light far below this gap.", "That is with the moments along c, and is only an estimate, since a magnet's band edges may be other states in the two methods.", "The remaining notes are on the crystal's structure and ground state.", "r²SCAN+U can choose the wrong magnetic order, or give one to a crystal that really has none."], "structure": {"cell": {"a": 5.16, "b": 8.843, "c": 5.142, "beta": 110.22}, "sites": [["Li", "2a", 0, 0, 0], ["Li", "2a", 0, 0.3162, 0], ["Li", "2a", 0, 0.6737, 0], ["Li", "2b", 0, 0.1608, 0.5], ["Ta", "2b", 0, 0.4906, 0.5], ["V", "2b", 0, 0.8307, 0.5], ["O", "4c", 0.2244, 0.6601, 0.7302], ["O", "4c", 0.246, 0.4858, 0.2718], ["O", "4c", 0.2459, 0.3382, 0.738]], "relaxed_in": "r²SCAN+U (U = 1 eV on V)", "starting_structure": "a calculated one from the Open Quantum Materials Database"}, "values": {"band_gap_eV": 2.93, "gap_type": "direct", "least_direct_gap_eV": 2.93, "band_gap_with_spin_orbit_eV": 2.93, "sizes_of_the_largest_moments_within_atomic_spheres_μB": {"V": 1.5}}, "ground_state": {"method": "r²SCAN+U", "program": "dft", "energy_above_hull_meV_per_atom": 11, "band_gap_eV": 1.51, "band_gap_with_spin_orbit_eV": 1.51, "magnetic_order": "antiferromagnetic"}, "notes_on_the_results": {"notes": ["Spin–orbit coupling doesn't change the gap in r²SCAN+U on this structure, and so is taken not to change HSE06's."]}, "run_times": {"this_property": ["HSE06 single point with band energies (24 atoms, 32 k-points, bands at 1 k-point, spin-polarised): 96 s on 16 vCPUs (Intel Xeon)."]}}